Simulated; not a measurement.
{"film": "Ir", "face": "Ir(100)", "precursor": "Ir(C2H4)2Cp", "co_reactants": ["HCOOH"], "abbreviations": {"CpH": "cyclopentadiene, C5H6", "Cp": "cyclopentadienyl, C5H5"}, "about": "A calculated cycle of thermal atomic layer deposition (ALD), in growth on one face of the film itself, so it says nothing of nucleation on another material. Its values are calculated, and use a measurement only where they say so. The precursor and the process may never have been tried, and volatility wasn't calculated. * marks an adsorbed species, (g) a gas and (s) a solid. Formulas show which atoms are joined, and no multiple bonds.", "caveat": "In rev-vdW-DF2's tests of this slab with Cl, CO and an adatom, a finer k-mesh than the energies' moved an energy of adsorption by up to 0.009 eV (0.5%), a wider cell (where the site was the same) by 0.02 eV (0.9%), and more held layers by 0.06 eV (3.3%), where the percentages are of those energies' mean size. This face is as it was cut. A real clean Ir(100) takes on a denser, nearly hexagonal top layer, which many adsorbates undo, and which wasn't calculated.", "series": ["Thermal ALD on Ir(100) with HCOOH, in which the metal's precursor changes", "Thermal ALD on Ir(100) from Ir(C2H4)2Cp, in which the co-reactant changes", "Thermal ALD from Ir(C2H4)2Cp and HCOOH, in which the film or its face changes"], "conditions": "Ir(C2H4)2Cp at 10 Pa for 2 s, then HCOOH at 100 Pa for 10 s, each followed by 5 s in vacuum.", "method": {"slab": "The slab was cut from the crystal at rev-vdW-DF2's lattice (a = 3.859 Å), and is 7.7 Å thick, with its lowest 60% of atoms held. In rev-vdW-DF2 its surface energy is 22% above that of the lowest face that was tried, (111).", "dft": "Plane-wave PAW DFT in our DFT code. Each adsorbed fragment and each step was calculated alone on a slab about 11 to 14 Å wide. Learned potentials proposed poses and paths, and rev-vdW-DF2 gave the structures and the adsorbates' harmonic vibrations. r²SCAN+rVV10, optB88-vdW and RPBE are single points on those. optB88-vdW is close kin to rev-vdW-DF2, so their agreement shows little. RPBE has no dispersion, and can leave a molecule unbound on those structures, which acts as a false barrier to its landing, so its kinetics means little for bulky precursors.", "network": "The steps were listed by rule: the loss of each ligand, the scissions of small fragments, chosen transfers of H and of ligands, and the ways to volatile products. A step outside that list may be faster. A metal complex or silane that any of our cycles doses is taken only in the pose in which it lands, even where a step makes it on the face. Some have a form that is lower by 0.2 to about 2 eV, so such a step can be far too slow. A larger ligand breaks down only by the one or two routes that a rough search with the learned potential PET-MAD found easiest, and takes H in one order. That choice matters: for one Ru precursor, adding other cycles' carbon fragments cut the growth 7 to 600 times, and the precursor's own deposition thousands of times.", "rates": "Harmonic transition-state theory, on the adsorbates' own modes less a saddle's lowest, with those under 50 cm⁻¹ raised to that, and ideal gases with their full entropy. There's no tunnelling, and equivalent paths count once. Diffusion and a molecule's landing in its adsorbed state are assumed to have no barrier. An atom joins or leaves a solid, with no barrier, as a bare adatom. On a flat face a lone one usually lies well above the solid, so the last ligand may leave more easily at a real step or island. A metal atom can also do so with one of the face's O, as at a kink, and in a further run with one halogen. Either can give etching, which may or may not be real. Where DFT's layers of a compound film's own elements, or of Al or Zn, gather into islands, atoms also pass straight between those and the solids, which can speed etching as well as growth, though a step's values are a lone adatom's. Other atoms first have to leave theirs.", "simulation": "Our own mean-field rate equations, with 15 sites a nm² and nothing fitted to measurements, ran from the clean face for up to 100 cycles. Residues can go on building up for thousands, so even a growth that isn't marked as still changing may later fall, or stop. By-products never return, one with a metal, Si or B but no C or H leaves no faster than its vapour pressure in that functional allows (where it isn't also a reactant, and the calculated solids and 100 Pa of O2 can make it up; RPBE's is often many powers of ten above the others', and can give false etching), and the face keeps its structure. In a cycle, residues stay on top and block the face, and a solid that their chemical potentials favour is only noted. The precursor was also run by itself, on the steps that all its cycles on this face share, and once more with its metal's carbides, nitrides, oxides and phosphides free to grow and one atomic layer of the film within reach. Any carbon of its own can also become graphite, with no barrier, in a third such run, and in no other. In those three its own O, and its N except on a nitride, are crowded as its other fragments are. No other solid has a surface of its own, so the model can miss the growth of an oxide that ends a real window. The cycles ended sooner only where they repeated exactly, or were very slow to integrate. Any others are marked as still changing if their deposit varied by over 5% plus 0.005 atoms a nm² in the last 30, unless they swing. A swing's mean can depend on the time steps. Bare foreign adatoms that are under 1e-20 a site name no solid, unless the face also holds islands of them, or bare carbon chains.", "crowding": "A fragment's binding weakens as in DFT's layers of it, or of one with the same two or more atoms other than H, and steeply beyond the densest, which a small cell can make too sharp for a large ligand. Any other, and NH3, is raised by the layer's spreading pressure times its van der Waals footprint, and if it's volatile by at most its binding. Any attraction in DFT's layers is left out, unless single atoms gather into islands. A gas with a calculated vapour pressure counts as volatile above 1e-4 Pa, a sharp switch that can itself start or stop the growth. Only this cycle's own layers lend their curves, so another cycle on this face may crowd the same fragment differently. A molecule that may lie on top of the layer takes almost no room, so one that evaporates slowly can pile up past a layer. A metal complex's saddle is raised as its reactants are, and any other by the mean of its two sides. There are no hydrogen bonds between unlike species, so NH3 and H2O are hindered too much. In 5678 of our rev-vdW-DF2 calculations of a fragment or a saddle in a layer of another, made after this rule was chosen, the mean rise was 0.52 eV, and 0.80 eV by this rule, whose mean error was 0.50 eV (77% of the rises' mean size). 40% of those layers were of O, CO, Cl or F, and 75% on pure metals. A full layer can jam, since a step's products need their whole size in it, which can give a false lack of growth. Growth can be very sensitive to those sizes: making one residue 7% smaller cut one cycle's a hundredfold, and giving fragments that differ only in H their own sizes, in place of one, moved some onsets by over 200 K, in several functionals alike. The model also assumes that H crowds only H, that bare metal atoms crowd only each other, that a co-reactant's own O, N, halogen, Si, B, Al or Zn species crowd only each other (but for O beside a halide or oxide precursor), and that all the rest crowd each other. In DFT's layers those groups do crowd each other. The assumption stands in for a real layer's defects and for reactions on top of it, so the groups' amounts can add up to more than a real face holds. One further run has a single group. Where a layer was calculated in two cells, and its lone fragment binds more strongly in the wider one than in the narrower, that gain is left out, as is any smaller repulsion."}, "checks_against_measurements": ["This model missed our pass mark against published processes (70% of each outcome right, and temperatures within 50 K, better than guessing their median and 75% in order). So did an earlier version, whose cases guided its changes. It ran at its own doses, on flat faces, and is fitted to no case, but wasn't built blind to any. Growth counted, self-limited or not, at any temperature that the paper tried, unless one foreign solid stayed favoured. The figures are rev-vdW-DF2's. Its new cases are too few for a pass. Of 6 processes that grew the metal, it grew it in 3, but all of those are just old cases with one more dose. In 6 that grew an oxide or a nitride, it grew no metal, but nothing else either. For 7 precursors, its temperatures of decomposition were a mean 219 K from the published ones (42% of the absolute temperature; +162 K with its sign), or 120 K (23%; +40 K) if their carbon can become graphite, against 85 K for guessing their median. Many of the published ones are only upper bounds, and one is disputed. On the old cases, which are no test of the changes, it grew the metal in 19 of the 24 that did (RPBE in 4, and rev-vdW-DF2 in 2 if every adsorbate crowds every other), and wrongly in 3 of the 11 that didn't. It was off by 78 K (16%; +58 K) in 18 lowest reported temperatures of growth, against 47 K for guessing, and by 267 K (50%; +255 K) in 8 of decomposition, or 126 K (24%; +37 K) with graphite, against 86 K. Temperatures outside 50 to 650 °C count as those ends, and without graphite 9 of the 15 precursors didn't decompose below 650 °C. Most of the processes that grew the metal burn the ligands of Ru, Rh or Ir, and none confirms the model's growth from a chloride, or of a silicide or an aluminide.", "The model also missed our pass mark on published processes for Co, Cu, Ni, Pt, W and four nitrides, with no silicide or aluminide among them. They were listed beforehand, but the model was then changed after runs on closely related cycles, and a few weren't calculated. In rev-vdW-DF2 it grew the metal in 13 of 15 that did (7 if every adsorbate crowds every other, and 4 in RPBE), though two of those were only a Cu precursor's own decomposition. The count stayed at 13 until more of nitrogen's steps were added, which made it 14, but that came after these results had been seen, so the gain is no test. It grew the metal in just 2 of 12 more that had been set aside as poorer tests. It grew a conducting nitride in 2 of 10 that did, and only from 450 °C. Of 28 that gave an oxide, another nitride or nothing, it wrongly grew the conductor in 11 (4 with that crowding), and nothing in 14. With O₂ or O₃ as the only co-reactant, all 12 processes of Co, Cu, Ni and W really gave oxides, but it gave the metal in 7. It was off by a mean 122 K (23% of the absolute temperature; +89 K with its sign) in 11 lowest reported temperatures of growth, most of all on the nitrides, against 79 K for guessing their median. In 11 temperatures of decomposition, many only bounds and none on Cu or Ni, it was off by 264 K (51%; +264 K), or 135 K (26%; +84 K) with graphite, against 66 K. Those figures count as 650 °C the 2 that didn't grow below that, and the 7 that didn't decompose (1 with graphite).", "Against the tabulated enthalpies of 26 whole reactions of 12 precursors (halides, carbonyls and RuO₄), for each molecule of precursor, the mean absolute error was 1.57 eV (47% of the mean size) in rev-vdW-DF2, 1.59 (47%) in r²SCAN+rVV10, 1.94 (57%) in optB88-vdW and 1.76 (52%) in RPBE. Every one was too far uphill in every method, so the methods' spread doesn't show this error. VASP repeated three of them in all but RPBE, and was a further 0.05 to 0.36 eV uphill (2% to 13% of the error). In rev-vdW-DF2, 93 differences between them of over 0.3 eV (5.1 on average) were 15% off, and 95% had the right sign. So rev-vdW-DF2 missed our pass mark (0.5 eV and 15%). For 3 that burn two precursors' ligands, the mean absolute error was 5.53 eV (8.9% of the mean size) in rev-vdW-DF2, 4.46 (7.1%) in r²SCAN+rVV10, 5.67 (9.1%) in optB88-vdW and 4.88 (7.8%) in RPBE. So rev-vdW-DF2 missed our pass mark (the same).", "Against 15 barriers of small molecules on Ru, Rh, Ir and NiAl, derived from measurements (three are those of functionals that match molecular beams, one of them RPBE), the mean absolute error was 0.41 eV (46% of the mean size) in rev-vdW-DF2, 0.50 (55%) in r²SCAN+rVV10, 0.35 (39%) in optB88-vdW and 0.16 (18%) in RPBE. On average rev-vdW-DF2 put the 7 from the gas 0.56 eV (77%) too low, the 5 splittings on the surface 0.29 eV (31%) too low and the 3 recombinations 0.28 eV (22%) too high. In rev-vdW-DF2, 29 differences between them of over 0.2 eV (0.87 on average) were 58% off, and 86% had the right sign. So rev-vdW-DF2 missed our pass mark (0.2 eV and 25%, with differences under 50% off and 85% right in sign). RPBE met it. Trends between faces are barely tested. No measured case had a halogen, a precursor or a large ligand, or was on Mo or a silicide.", "Against 9 binding energies of H, O and small molecules on Ru, Rh and Ir, derived from measurements, the mean absolute error was 0.33 eV (29% of the mean size) in rev-vdW-DF2, 0.49 (43%) in r²SCAN+rVV10, 0.33 (29%) in optB88-vdW and 0.29 (25%) in RPBE. In rev-vdW-DF2, all of them were too strong. RPBE's error is mostly that of NH₃ and two alkanes, which it binds too weakly or not at all. In rev-vdW-DF2, 7 differences between them of over 0.2 eV (0.61 on average) were 25% off, and 100% had the right sign. So rev-vdW-DF2 missed our pass mark (0.2 eV and 25%, with differences under 50% off and 85% right in sign). Trends between faces are barely tested. No measured case had a halogen, a precursor or a large ligand, or was on Mo or a compound."], "this_network": {"fragments": 72, "steps": {"with a saddle": 100, "with no saddle on their lowest proposed path": 1, "with an estimated top": 3, "dropped, since a fragment of theirs falls apart by itself": 1, "left out for want of a value": 1}, "layers": 14, "left_out": ["C2H5* → CH3* + CH2*"]}, "how_steps_are_given": "Each functional's list is the reaction energy and the barrier (electronic, in eV), and log10 of the rate constant per second at 200, 300 and 400 °C. All are for the bare face, and count from reactants that lie apart, so crowding changes them. A rate is the constant times each reactant's coverage, and a landing's is for one site at its dose's pressure. The bonds and the prefactor are rev-vdW-DF2's, and the prefactor goes with the electronic barrier at 300 °C. The lists of fastest steps rank only scissions, chosen transfers and desorption, and not additions or most other reverse steps, which may be faster.", "cycle": {"simulation": "rev-vdW-DF2's at 350 °C", "outcome": "self-limited growth, with solid C favoured", "its last cycle's balance for each Ir atom, to two figures, without traces but with side reactions, which an endless supply of gas can make huge": "Ir(C2H4)2Cp(g) + 47000 HCOOH(g) → Ir(s) + 0.15 C2H4(g) + 44000 CO2(g) + 2900 CO(g) + 44000 H2(g) + 2900 H2O(g)", "route": "One closed route along that cycle's net flows, for one unit of Ir. Others run beside it, so its net reaction needn't be the balance.", "net": {"reaction": "Ir(C2H4)2Cp(g) + 9 HCOOH(g) → Ir(s) + 18 CO(g) + 31/2 H2(g)", "electronic energy, and free energy at 200, 300 and 400 °C with each gas at 1 bar, in eV": {"rev-vdW-DF2": [21.03, 1.66, -1.56, -4.8], "r²SCAN+rVV10": [23.05, 3.68, 0.46, -2.78], "optB88-vdW": [19.47, 0.1, -3.12, -6.36], "RPBE": [18.02, -1.35, -4.57, -7.81]}, "agreement": "The functionals disagree on the sign at 300 °C, where they differ by up to 5.03 eV, or 207% of its mean size.", "by_other_methods": {"about": "Enthalpy at 298 K, partly from measurement. The gases and the solid's free atoms are in each method, in Gaussians, with rev-vdW-DF2's vibrations. The atoms condense by their elements' measured enthalpies of sublimation (CRC Handbook, 2000), and a compound forms from its elements in rev-vdW-DF2. It has no spin–orbit coupling, whose lowering of a heavy atom would put deposition further downhill. No rate or simulation uses it. Against the tabulated enthalpies of 12 reductions of gaseous halides and oxides by H₂, the mean absolute error was 0.46 eV (20% of the mean size) in ωB97M-V, 0.55 (23%) in ωB97M(2) and 0.35 (15%) in CCSD(T). So ωB97M-V missed our pass mark (0.5 eV and 15%). On the 26 reactions by which the slabs' methods were checked, the mean absolute error was 0.72 eV (21% of the mean size) in ωB97M-V, 0.85 (25%) in ωB97M(2) and 0.32 (9.4%) in CCSD(T). On the 3 that burn ligands, the mean absolute error was 1.68 eV (2.7% of the mean size) in ωB97M-V, 1.68 (2.7%) in ωB97M(2) and 0.32 (2.1%) in CCSD(T) (on the 1 that gave a value). No scored case had Rh or Ir.", "enthalpy_at_25_°C_eV": {"CCSD(T)": 12.05, "ωB97M-V": 13.22, "ωB97M(2)": 13.31}}}, "doses": [{"dose": "Ir(C2H4)2Cp", "sum": "Ir(C2H4)2Cp(g) → Ir(s) + 2 CHCCHC* + 9/2 H2(g) + C*", "steps": [{"step": "Ir(C2H4)2Cp(g) → Ir(C2H4)2(Cp)*", "rev-vdW-DF2": [-1.6, 0.0, 3.7, 3.6, 3.6], "r²SCAN+rVV10": [-2.0, 0.0, 3.7, 3.6, 3.6], "optB88-vdW": [-1.54, 0.0, 3.7, 3.6, 3.6], "RPBE": [0.09, 0.09, -1.9, -1.6, -1.4]}, {"step": "Ir(C2H4)2(Cp)* → Ir(C2H4)2* + (Cp)*", "note": "Its top is the highest of several saddles.", "rev-vdW-DF2": [-4.13, 0.2, 10.4, 10.7, 10.9], "r²SCAN+rVV10": [-4.46, 0.2, 10.4, 10.7, 10.9], "optB88-vdW": [-4.04, 0.2, 10.4, 10.7, 10.9], "RPBE": [-3.4, 0.18, 10.6, 10.9, 11.1], "bonds_at_the_saddle": "Ir–C 2.59 Å", "log10_prefactor": 12.5}, {"step": "Ir(C2H4)2* → Ir(C2H4)* + C2H4*", "rev-vdW-DF2": [-0.24, 0.19, 10.7, 11.0, 11.3], "r²SCAN+rVV10": [-0.2, 0.2, 10.6, 10.9, 11.2], "optB88-vdW": [-0.28, 0.18, 10.9, 11.2, 11.4], "RPBE": [-0.37, 0.2, 10.6, 11.0, 11.2], "bonds_at_the_saddle": "Ir–C 2.99 Å", "log10_prefactor": 12.7}, {"step": "(Cp)* → CHCHCHCHCH*", "rev-vdW-DF2": [0.34, 0.94, 3.0, 4.7, 5.9], "r²SCAN+rVV10": [0.29, 0.91, 3.4, 5.0, 6.2], "optB88-vdW": [0.36, 0.99, 2.5, 4.3, 5.6], "RPBE": [0.38, 0.98, 2.6, 4.4, 5.6], "bonds_at_the_saddle": "C–C 1.98 Å", "log10_prefactor": 13.0}, {"step": "CHCHCHCHCH* → CHCHCCHCH* + H*", "note": "Its lowest proposed path had no saddle. Any further barrier is the height of a pose on that path over the lowest one.", "rev-vdW-DF2": [-0.85, 0.0, 13.0, 13.1, 13.1], "r²SCAN+rVV10": [-1.06, 0.0, 13.0, 13.1, 13.1], "optB88-vdW": [-0.8, 0.0, 13.0, 13.1, 13.1], "RPBE": [-0.77, 0.0, 13.0, 13.1, 13.1], "log10_prefactor": 13.1}, {"step": "CHCHCCHCH* → CHCHCCHC* + H*", "rev-vdW-DF2": [0.44, 1.2, 1.8, 3.9, 5.3], "r²SCAN+rVV10": [0.37, 1.21, 1.7, 3.8, 5.2], "optB88-vdW": [0.48, 1.25, 1.3, 3.4, 4.9], "RPBE": [0.5, 1.24, 1.3, 3.4, 4.9], "bonds_at_the_saddle": "C–H 1.46 Å", "log10_prefactor": 14.4}, {"step": "CHCHCCHC* → CHCCHC* + CH*", "rev-vdW-DF2": [-0.4, 1.25, 0.4, 2.7, 4.2], "r²SCAN+rVV10": [-0.44, 1.28, 0.2, 2.5, 4.1], "optB88-vdW": [-0.26, 1.3, -0.1, 2.2, 3.9], "RPBE": [-0.42, 1.24, 0.6, 2.8, 4.4], "bonds_at_the_saddle": "C–C 2.03 Å", "log10_prefactor": 13.7}, {"step": "Ir(C2H4)* → Ir* + C2H4*", "rev-vdW-DF2": [0.26, 5.0, 6.3, 7.2], "r²SCAN+rVV10": [0.28, 0.68, 5.1, 6.4, 7.2], "optB88-vdW": [0.24, 5.1, 6.3, 7.2], "RPBE": [0.52, 1.0, 1.7, 3.6, 4.8], "bonds_at_the_saddle": "Ir–C 3.28 Å", "log10_prefactor": 12.4}, {"step": "C2H4* → CH2CH* + H*", "times": "2", "rev-vdW-DF2": [-0.41, 0.29, 11.2, 11.4, 11.5], "r²SCAN+rVV10": [-0.57, 0.18, 12.3, 12.3, 12.3], "optB88-vdW": [-0.24, 0.45, 9.4, 10.0, 10.3], "RPBE": [-0.2, 0.47, 9.2, 9.8, 10.2], "bonds_at_the_saddle": "C–H 1.47 Å", "log10_prefactor": 13.9}, {"step": "CH2CH* → C2H2* + H*", "times": "2", "rev-vdW-DF2": [-0.76, 0.27, 10.6, 11.0, 11.4], "r²SCAN+rVV10": [-0.83, 0.22, 11.0, 11.4, 11.7], "optB88-vdW": [-0.77, 0.27, 10.5, 11.0, 11.3], "RPBE": [-0.74, 0.26, 10.6, 11.1, 11.4], "bonds_at_the_saddle": "C–H 1.44 Å", "log10_prefactor": 13.4}, {"step": "C2H2* → CHC* + H*", "times": "2", "rev-vdW-DF2": [0.21, 0.94, 4.5, 6.1, 7.2], "r²SCAN+rVV10": [0.11, 0.92, 4.7, 6.2, 7.3], "optB88-vdW": [0.27, 1.0, 3.9, 5.6, 6.8], "RPBE": [0.26, 0.98, 4.1, 5.7, 6.9], "bonds_at_the_saddle": "C–H 1.47 Å", "log10_prefactor": 14.3}, {"step": "2 CHC* → CHCCHC*", "rev-vdW-DF2": [0.23, 1.59, -4.1, -1.1, 1.0], "r²SCAN+rVV10": [0.32, 1.7, -5.3, -2.1, 0.1], "optB88-vdW": [0.22, 1.63, -4.5, -1.5, 0.7], "RPBE": [0.25, 1.61, -4.2, -1.2, 0.9], "bonds_at_the_saddle": "C–C 1.84 Å", "log10_prefactor": 12.9}, {"step": "CH* → C* + H*", "rev-vdW-DF2": [0.09, 1.03, 3.5, 5.2, 6.5], "r²SCAN+rVV10": [0.01, 1.06, 3.3, 5.0, 6.3], "optB88-vdW": [0.13, 1.09, 2.9, 4.8, 6.1], "RPBE": [0.14, 1.08, 3.0, 4.8, 6.1], "bonds_at_the_saddle": "C–H 1.46 Å", "log10_prefactor": 14.3}, {"step": "2 H* → H2*, with no saddle by assumption", "times": "9/2", "note": "Many starts of H2* fell apart as they relaxed on the learned potential PET-MAD, so the simulation lets it split and rejoin with no saddle, beside any path that has one. DFT didn't test that.", "reaction_energy_eV": {"rev-vdW-DF2": 1.24, "r²SCAN+rVV10": 1.51, "optB88-vdW": 1.13, "RPBE": 1.04}}, {"step": "H2* → H2(g)", "times": "9/2", "rev-vdW-DF2": [0.05, 0.05, 11.7, 11.6, 11.6], "r²SCAN+rVV10": [0.07, 0.07, 11.5, 11.5, 11.4], "optB88-vdW": [0.06, 0.06, 11.5, 11.5, 11.5], "RPBE": [-0.03, 0.0, 12.6, 12.3, 12.2], "log10_prefactor": 12.1}, {"step": "Ir* → Ir(s)", "reaction_energy_eV": {"rev-vdW-DF2": -0.85, "r²SCAN+rVV10": -0.91, "optB88-vdW": -0.74, "RPBE": -0.7}}]}, {"dose": "HCOOH", "sum": "2 CHCCHC* + 9 HCOOH(g) + C* → 18 CO(g) + 11 H2(g)", "steps": [{"step": "CHCCHC* → 2 CHC*", "times": "2", "rev-vdW-DF2": [-0.23, 1.36, -0.3, 2.1, 3.9], "r²SCAN+rVV10": [-0.32, 1.38, -0.5, 1.9, 3.7], "optB88-vdW": [-0.22, 1.4, -0.8, 1.7, 3.5], "RPBE": [-0.25, 1.36, -0.3, 2.1, 3.9], "bonds_at_the_saddle": "C–C 1.84 Å", "log10_prefactor": 14.1}, {"step": "HCOOH(g) → HCOOH*", "times": "9", "rev-vdW-DF2": [-0.85, 0.0, 5.1, 5.0, 5.0], "r²SCAN+rVV10": [-1.06, 0.0, 5.1, 5.0, 5.0], "optB88-vdW": [-0.87, 0.0, 5.1, 5.0, 5.0], "RPBE": [-0.2, 0.0, 3.3, 3.1, 3.0]}, {"step": "HCOOH* → HCOO* + H*", "times": "9", "rev-vdW-DF2": [-0.8, 0.33, 10.6, 11.0, 11.3], "r²SCAN+rVV10": [-0.95, 0.35, 10.3, 10.7, 11.1], "optB88-vdW": [-0.8, 0.3, 10.9, 11.2, 11.5], "RPBE": [-0.62, 0.32, 10.7, 11.0, 11.3], "bonds_at_the_saddle": "O–H 1.85 Å", "log10_prefactor": 13.9}, {"step": "HCOO* → HCO* + O*", "times": "9", "rev-vdW-DF2": [0.08, 0.71, 5.3, 6.5, 7.3], "r²SCAN+rVV10": [0.02, 0.73, 5.0, 6.3, 7.2], "optB88-vdW": [0.15, 0.75, 4.8, 6.1, 7.0], "RPBE": [0.38, 0.95, 2.7, 4.3, 5.5], "bonds_at_the_saddle": "O–C 1.85 Å", "log10_prefactor": 12.7}, {"step": "CHC* → CH* + C*", "times": "4", "rev-vdW-DF2": [1.35, -0.8, 1.6, 3.3], "r²SCAN+rVV10": [-0.71, 1.35, -0.9, 1.6, 3.3], "optB88-vdW": [-0.47, 1.4, -1.4, 1.1, 2.9], "RPBE": [-0.56, 1.35, -0.8, 1.6, 3.3], "bonds_at_the_saddle": "C–C 1.95 Å", "log10_prefactor": 13.5}, {"step": "CH* + O* → HCO*", "times": "4", "rev-vdW-DF2": [0.26, 0.91, 2.9, 4.6, 5.8], "r²SCAN+rVV10": [0.32, 1.0, 1.9, 3.8, 5.1], "optB88-vdW": [0.23, 0.84, 3.7, 5.2, 6.3], "RPBE": [0.28, 0.93, 2.7, 4.4, 5.7], "bonds_at_the_saddle": "C–O 1.99 Å", "log10_prefactor": 12.6}, {"step": "HCO* → CO* + H*", "times": "13", "rev-vdW-DF2": [-0.87, 0.71, 7.1, 8.4, 9.3], "r²SCAN+rVV10": [-0.95, 0.84, 5.7, 7.2, 8.3], "optB88-vdW": [-0.91, 0.65, 7.7, 8.9, 9.7], "RPBE": [-1.19, 0.41, 10.3, 11.0, 11.5], "bonds_at_the_saddle": "C–H 1.17 Å", "log10_prefactor": 14.6}, {"step": "C* + O* → CO*", "times": "5", "rev-vdW-DF2": [-0.7, 1.42, -2.4, 0.2, 2.1], "r²SCAN+rVV10": [-0.64, 1.54, -3.7, -0.9, 1.2], "optB88-vdW": [-0.81, 1.34, -1.6, 0.9, 2.7], "RPBE": [-1.04, 1.44, -2.6, 0.1, 2.0], "bonds_at_the_saddle": "C–O 2.00 Å", "log10_prefactor": 12.7}, {"step": "CO* → CO(g)", "times": "18", "rev-vdW-DF2": [2.24, 2.24, -7.5, -3.5, -0.7], "r²SCAN+rVV10": [2.48, 2.48, -10.0, -5.6, -2.5], "optB88-vdW": [2.2, 2.2, -7.1, -3.2, -0.4], "RPBE": [1.87, 1.87, -3.6, -0.3, 2.0], "log10_prefactor": 16.2}, {"step": "2 H* → H2*, with no saddle by assumption", "times": "11", "values": "as above"}, {"step": "H2* → H2(g)", "times": "11", "values": "as above"}]}]}, "competing_reactions": {"fastest_steps_of_each_reactant_and_ligand": {"Ir(C2H4)2(Cp)*": [{"step": "Ir(C2H4)2(Cp)* → Ir(C2H4)2* + (Cp)*", "values": "as above"}, {"step": "Ir(C2H4)2(Cp)* → Ir(cyclo[CCHCHCHCH])(C2H4)2* + H*", "rev-vdW-DF2": [-3.48, 7.8, 8.6, 9.2], "r²SCAN+rVV10": [-3.82, 0.51, 8.5, 9.2, 9.7], "optB88-vdW": [-3.32, 6.6, 7.7, 8.4], "RPBE": [-2.55, 0.74, 6.0, 7.2, 8.0], "bonds_at_the_saddle": "C–H 1.47 Å", "log10_prefactor": 13.7}, {"step": "Ir(C2H4)2(Cp)* + H* → Ir(C2H4)2* + CpH*", "note": "Its top isn't a converged saddle, but is held where a learned potential's was.", "rev-vdW-DF2": [-3.41, 0.4, 7.9, 8.6, 9.1], "r²SCAN+rVV10": [-3.61, 0.38, 8.1, 8.8, 9.3], "optB88-vdW": [-3.39, 0.42, 7.6, 8.4, 8.9], "RPBE": [-2.79, 0.41, 7.7, 8.5, 9.0], "log10_prefactor": 12.1}, {"step": "Ir(C2H4)2(Cp)* → Ir(C2H4)2Cp(g)", "rev-vdW-DF2": [1.6, 1.6, 0.5, 3.5, 5.5], "r²SCAN+rVV10": [2.0, 2.0, -3.7, 0.0, 2.5], "optB88-vdW": [1.54, 1.54, 1.2, 4.0, 5.9], "RPBE": [-0.09, 0.0, 13.0, 13.1, 13.1], "log10_prefactor": 17.6}], "HCOOH*": [{"step": "HCOOH* → HCOO* + H*", "values": "as above"}, {"step": "HCOOH* → HCO* + OH*", "rev-vdW-DF2": [-0.74, 0.23, 9.6, 9.9, 10.2], "r²SCAN+rVV10": [-0.94, 0.19, 9.9, 10.2, 10.5], "optB88-vdW": [0.23, 9.6, 9.9, 10.2], "RPBE": [-0.32, 0.49, 6.7, 7.6, 8.2], "bonds_at_the_saddle": "C–O 1.87 Å", "log10_prefactor": 11.9}, {"step": "HCOOH* → COOH* + H*", "rev-vdW-DF2": [-0.95, 0.38, 8.9, 9.5, 10.0], "r²SCAN+rVV10": [-1.14, 0.36, 9.1, 9.7, 10.1], "optB88-vdW": [-0.88, 0.44, 8.4, 9.0, 9.5], "RPBE": [-0.8, 0.53, 7.3, 8.2, 8.8], "bonds_at_the_saddle": "C–H 1.18 Å", "log10_prefactor": 12.9}, {"step": "HCOOH* → HCOOH(g)", "rev-vdW-DF2": [0.85, 0.85, 7.8, 9.3, 10.3], "r²SCAN+rVV10": [1.06, 1.06, 5.6, 7.4, 8.7], "optB88-vdW": [0.87, 0.87, 7.6, 9.1, 10.1], "RPBE": [0.2, 0.2, 13.0, 13.1, 13.1], "log10_prefactor": 16.7}], "C2H4*": [{"step": "C2H4* → CH2CH* + H*", "values": "as above"}, {"step": "C2H4* → 2 CH2*", "rev-vdW-DF2": [-0.02, 1.13, 1.7, 3.7, 5.1], "r²SCAN+rVV10": [-0.1, 1.11, 2.0, 3.9, 5.3], "optB88-vdW": [0.02, 1.21, 1.0, 3.1, 4.6], "RPBE": [0.04, 1.25, 0.5, 2.7, 4.2], "bonds_at_the_saddle": "C–C 1.98 Å", "log10_prefactor": 13.7}, {"step": "C2H4* → C2H4(g)", "rev-vdW-DF2": [1.68, 1.68, -0.7, 2.3, 4.4], "r²SCAN+rVV10": [1.92, 1.92, -3.2, 0.2, 2.6], "optB88-vdW": [1.63, 1.63, -0.1, 2.8, 4.8], "RPBE": [0.92, 0.92, 7.4, 9.0, 10.1], "log10_prefactor": 17.1}], "(Cp)*": [{"step": "(Cp)* → CHCHCHCHCH*", "values": "as above"}, {"step": "(Cp)* → cyclo[CCHCHCHCH]* + H*", "rev-vdW-DF2": [0.57, 1.29, 1.0, 3.2, 4.8], "r²SCAN+rVV10": [0.51, 1.31, 0.8, 3.0, 4.6], "optB88-vdW": [0.6, 1.32, 0.7, 2.9, 4.5], "RPBE": [0.62, 1.33, 0.7, 2.9, 4.5], "bonds_at_the_saddle": "C–H 1.62 Å", "log10_prefactor": 14.6}]}, "the_precursor_alone": {"about": "One dose and purge of the precursor on the clean face at 400 °C, in rev-vdW-DF2's simulation.", "gases_given_off_less_taken_up_per_nm2": {"H2(g)": 6.9, "Ir(C2H4)2Cp(g)": -1.6, "C2H4(g)": 0.12}, "left_on_each_nm2": {"CHCCHC*": 2.9, "C*": 2.1}, "one_of_its_routes": "Ir(C2H4)2Cp(g) → Ir(s) + 2 CHCCHC* + 9/2 H2(g) + C*", "steps": [{"step": "Ir(C2H4)2Cp(g) → Ir(C2H4)2(Cp)*", "values": "as above"}, {"step": "Ir(C2H4)2(Cp)* → Ir(C2H4)2* + (Cp)*", "values": "as above"}, {"step": "Ir(C2H4)2* → Ir(C2H4)* + C2H4*", "values": "as above"}, {"step": "(Cp)* → CHCHCHCHCH*", "values": "as above"}, {"step": "CHCHCHCHCH* → CHCHCCHCH* + H*", "values": "as above"}, {"step": "CHCHCCHCH* → CHCHCCHC* + H*", "values": "as above"}, {"step": "CHCHCCHC* → CHCCHC* + CH*", "values": "as above"}, {"step": "Ir(C2H4)* → Ir* + C2H4*", "values": "as above"}, {"step": "C2H4* → CH2CH* + H*", "times": "2", "values": "as above"}, {"step": "CH2CH* → C2H2* + H*", "times": "2", "values": "as above"}, {"step": "C2H2* → CHC* + H*", "times": "2", "values": "as above"}, {"step": "2 CHC* → CHCCHC*", "values": "as above"}, {"step": "CH* → C* + H*", "values": "as above"}, {"step": "2 H* → H2*, with no saddle by assumption", "times": "9/2", "values": "as above"}, {"step": "H2* → H2(g)", "times": "9/2", "values": "as above"}, {"step": "Ir* → Ir(s)", "values": "as above"}]}, "by_thermodynamics": {"about": "Each reactant's most favourable overall reaction by itself or with the film, whatever its rate, among the calculated solids and this network's gases, by rev-vdW-DF2's free energy at 300 °C.", "Ir(C2H4)2Cp": {"reaction": "Ir(C2H4)2Cp(g) → Ir(s) + 23/4 C(s) + 13/4 CH4(g)", "electronic energy, and free energy at 200, 300 and 400 °C with each gas at 1 bar, in eV": {"rev-vdW-DF2": [-5.13, -6.44, -6.68, -6.92], "r²SCAN+rVV10": [-5.27, -6.58, -6.82, -7.06], "optB88-vdW": [-5.21, -6.52, -6.77, -7.0], "RPBE": [-4.32, -5.63, -5.88, -6.11]}, "agreement": "The functionals agree on the sign at 300 °C, where they differ by up to 0.94 eV, or 14% of its mean size."}, "HCOOH": {"reaction": "HCOOH(g) → 3/4 CO2(g) + 1/4 CH4(g) + 1/2 H2O(g)", "electronic energy, and free energy at 200, 300 and 400 °C with each gas at 1 bar, in eV": {"rev-vdW-DF2": [-0.48, -0.78, -0.84, -0.9], "r²SCAN+rVV10": [-0.51, -0.81, -0.87, -0.93], "optB88-vdW": [-0.5, -0.8, -0.86, -0.92], "RPBE": [-0.62, -0.92, -0.98, -1.04]}, "agreement": "The functionals agree on the sign at 300 °C, where they differ by up to 0.14 eV, or 16% of its mean size."}}, "decomposition_in_the_gas": {"method": "Single points in Gaussian bases in our DFT code, on PBE0-D3(BJ) structures, for the single steps that a search with the learned potential OrbMol-v2 found likeliest. Saddles have transition-state theory's rates, and bonds that break without one a ceiling, from rejoining at every collision. The rates are for 10 Pa of the vapour in 100 Pa of N2, and are forward ones alone, so less is lost where the products rejoin. Surfaces, chains and routes of several steps aren't counted, and can be far faster. Against 5 measured rates of silanes' and aluminium alkyls' eliminations at high pressure, the rates were off by a mean factor of 18.1 in ωB97M-V, 19.8 in PBE0-D3(BJ) and 86.0 in r²SCAN-D4. As free-energy barriers, in ωB97M-V, 8 differences between them of over 0.2 eV (0.68 on average) were 29% off, and 100% had the right sign. So ωB97M-V missed our pass mark (tenfold, with differences under 50% off and 85% right in sign). No transition metal's rate was checked, nor the slowing at low pressure. These rates aren't in the simulation.", "Ir(C2H4)2Cp": {"fastest_at_400_°C": "Ir(C2H4)2Cp → Ir(C2H4)Cp + C2H4", "log10 of a ceiling on the calculated channels' forward rate per second at 200, 300 and 400 °C": {"ωB97M-V": [-3.6, 0.2, 2.9], "PBE0-D3(BJ)": [-4.6, -0.6, 2.2], "r²SCAN-D4": [-4.5, -0.5, 2.4], "ωB97M(2)": [-5.3, -1.1, 1.8], "CCSD(T)": [-4.0, -0.1, 2.7]}}, "HCOOH": {"fastest_at_400_°C": "HCOOH → H2O + CO", "log10 of the calculated channels' forward rate per second at 200, 300 and 400 °C": {"ωB97M-V": [-18.4, -13.1, -9.4], "PBE0-D3(BJ)": [-18.0, -12.8, -9.1], "r²SCAN-D4": [-16.7, -11.7, -8.2], "ωB97M(2)": [-18.3, -13.0, -9.3], "CCSD(T)": [-18.4, -13.1, -9.3]}}}}, "simulated_growth": {"about": "Simulated every 25 °C. Growth is the metal's atoms a nm² in the last cycle, and counts from 0.15. It's unlimited, as in chemical vapour deposition, if it's over 30 or if a dose of the precursor by itself still deposits over a quarter as much after 200 to 1,900 s of it, on the shared steps, which lack any traps or routes that this cycle's add. That deposit may then still be changing, by tenfold or more. What one reactant deposits otherwise is named at about that share, and etching is a net loss of the metal. Such rates assume an endless supply of gas. Self-limited growth needn't be saturated, since the cycle may clear the residues that stop a reactant by itself. A window is where growth is self-limited, the metal's share of the deposit is within 9 at.% of the film's, the precursor doesn't go on depositing with its residues, and no foreign solid is named. One is named only if it's favoured at the end of every dose (in unlimited growth, of the precursor's), among the elements and the incomplete set of compounds, nearly all binary, that were calculated. The face also has to hold over one atom a nm² of each of its foreign elements, even if only in whole ligands, so a solid may be favoured within a window too. Of several, the one that gains most for each of its atoms is named, though another may be more stable. Where the cycles swing, and no solid passes that test in all of them, one that passes it in over half of them is named. All four functionals put every checked deposition from a halide, a carbonyl or RuO4 too far uphill, by about half of its enthalpy's mean size, so a lack of growth, or etching, may be false even where they agree.", "doubt": "The precursor's carbon has no sink in the model's main runs, so any that stays shuts the face, and limits the growth by assumption. A lack of deposition by the precursor alone, or a window's upper end, is therefore no sign that it's stable. In the other limit, if its carbon can also become graphite with no barrier, which may be too easy, the precursor alone first goes on depositing at 250 °C in rev-vdW-DF2. Only bare C atoms and chains become graphite, so any other fragments can jam the face, and delay that by over 100 K. At 350 °C in r²SCAN+rVV10 the cycles don't settle, but swing, and their mean is given. Such swings need the model's uniform layer, and may not be real.", "rev-vdW-DF2": {"outcomes": {"50 to 275 °C": "no growth of Ir, with solid C favoured", "300 to 500 °C": "self-limited growth, with solid C favoured", "525 to 650 °C": "self-limited growth"}, "°C": [100, 150, 200, 250, 300, 350, 400], "Ir in a cycle": [0, 0, 0, 0, 0.47, 0.93, 0.95], "Ir from the precursor alone, with no sink for its carbon": [0, 0, 0, 0, 0, 0, 0], "Ir from the precursor alone, if its residues can form solids, and its carbon graphite, with no barrier": [0, 0, 0, 2.5, 4.5, 17, 370], "still_changing_in_the_last_cycle": "275 °C", "where_the_layer_swings_from_cycle_to_cycle_so_that_the_last_ones'_mean_is_given": "300 °C", "C left in broken ligands by its first dose": [15, 16, 16, 17, 16, 15, 14], "at_275_°C_where_the_cycles_give_no_growth": {"left_on_each_nm2": {"CHCCHC*": 4.2}, "most_limiting_step": "H2* → H2(g), in the dose and purge of HCOOH. Its barrier on the bare face is 0.05 eV. Made ten times faster both ways, it raises the growth a few cycles later from 0.00014 to 0.0006, the most of 25 tried that pile up no residue. Over the last 20 of 200 more cycles the mean growth is 0.00083 with that haste, and 0.00014 without."}}, "r²SCAN+rVV10": {"outcomes": {"50 to 325 °C": "no growth of Ir, with solid C favoured", "350 to 600 °C": "self-limited growth, with solid C favoured", "625 to 650 °C": "self-limited growth"}, "°C": [100, 150, 200, 250, 300, 350, 400], "Ir in a cycle": [0, 0, 0, 0, 0, 0.24, 0.65], "Ir from the precursor alone, with no sink for its carbon": [0, 0, 0, 0, 0, 0, 0], "Ir from the precursor alone, if its residues can form solids, and its carbon graphite, with no barrier": [0, 0, 0, 0.0057, 3.1, 6.5, 45], "where_the_layer_swings_from_cycle_to_cycle_so_that_the_last_ones'_mean_is_given": "350 °C", "C left in broken ligands by its first dose": [15, 16, 16, 17, 17, 16, 15], "at_325_°C_where_the_cycles_give_no_growth": {"left_on_each_nm2": {"CHCCHC*": 4.2}, "most_limiting_step": "H2* → H2(g), in the dose and purge of HCOOH. Its barrier on the bare face is 0.07 eV. Made ten times faster both ways, it raises the growth a few cycles later from 0.00034 to 0.0057, the most of 36 tried that pile up no residue. Over the last 20 of 200 more cycles the mean growth is 0.0058 with that haste, and 0.00034 without."}}, "optB88-vdW": {"outcomes": {"50 to 275 °C": "no growth of Ir, with solid C favoured", "300 to 500 °C": "self-limited growth, with solid C favoured", "525 to 650 °C": "self-limited growth"}, "°C": [100, 150, 200, 250, 300, 350, 400], "Ir in a cycle": [0, 0, 0, 0, 0.8, 1.6, 1.4], "Ir from the precursor alone, with no sink for its carbon": [0, 0, 0, 0, 0, 0, 0], "Ir from the precursor alone, if its residues can form solids, and its carbon graphite, with no barrier": [0, 0, 0, 2.7, 4.3, 8.3, 140], "C left in broken ligands by its first dose": [15, 16, 16, 16, 16, 14, 14], "at_275_°C_where_the_cycles_give_no_growth": {"left_on_each_nm2": {"CHCCHC*": 3.6, "C*": 0.46, "CHC*": 0.27}, "most_limiting_step": "CO* → CO(g), in the dose and purge of HCOOH. Its barrier on the bare face is 2.20 eV. Made ten times faster both ways, it raises the growth a few cycles later from 0.089 to 0.3, the most of 35 tried that pile up no residue. Over the last 20 of 200 more cycles the mean growth is 0.47 with that haste, and 0.089 without."}}, "RPBE": {"outcomes": {"50 to 650 °C": "no growth of Ir"}, "°C": [100, 150, 200, 250, 300, 350, 400], "Ir in a cycle": [0, 0, 0, 0, 0, 0.0066, 0.0099], "Ir from the precursor alone, with no sink for its carbon": [0, 0, 0, 0, 0, 0, 0], "Ir from the precursor alone, if its residues can form solids, and its carbon graphite, with no barrier": [0, 0, 0, 0, 0, 0, 0], "C left in broken ligands by its first dose": [0, 0.007, 0.013, 0.023, 0.036, 0.052, 0.07], "at_400_°C_where_the_cycles_give_no_growth": {"left_on_each_nm2": {"O*": 0.36}, "most_limiting_step": "Ir(C2H4)2(Cp)* → Ir(C2H4)2* + (Cp)*, in the dose and purge of Ir(C2H4)2Cp. Its barrier on the bare face is 0.18 eV. Made ten times faster both ways, it raises the growth a few cycles later from 0.0099 to 0.087, the most of 40 tried that pile up no residue. Over the last 20 of 200 more cycles the mean growth is 0.087 with that haste, and 0.0099 without."}}, "rev-vdW-DF2, if every adsorbate crowds every other": {"50 to 600 °C": "no growth of Ir, with solid C favoured", "625 to 650 °C": "self-limited growth"}}, "one_simulated_cycle": {"about": "Cycle 4 of rev-vdW-DF2's simulation at 350 °C, on each nm². Only the largest amounts are given.", "doses": [{"dose": "Ir(C2H4)2Cp", "gases_given_off_less_taken_up": {"H2(g)": 4.0, "CO(g)": 1.9, "Ir(C2H4)2Cp(g)": -0.93, "C2H4(g)": 0.14}, "left_after_its_purge": {"C*": 3.9, "CHCCHC*": 1.8}}, {"dose": "HCOOH", "gases_given_off_less_taken_up": {"HCOOH(g)": -44000, "H2(g)": 41000, "CO2(g)": 41000, "CO(g)": 2700, "H2O(g)": 2700}, "left_after_its_purge": {"C*": 2.9, "CO*": 1.9}}]}, "simulated_window_up_to_400_°C": {"rev-vdW-DF2": "none", "r²SCAN+rVV10": "none", "optB88-vdW": "none", "RPBE": "none", "agreement": "No functional has one.", "rev-vdW-DF2, if every adsorbate crowds every other": "none", "rev-vdW-DF2, if the steps whose tops weren't found have no barrier": "none", "self-limited growth, without the window's other conditions": {"rev-vdW-DF2": "300 to 400 °C", "r²SCAN+rVV10": "350 to 400 °C", "optB88-vdW": "300 to 400 °C", "RPBE": "none"}}}